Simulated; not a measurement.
{"material": "amorphous Hf₉₀Al₅Si₅ oxynitride with 50% N", "nominal_atomic_percent": {"Al": 1.94, "Hf": 34.88, "N": 30.62, "O": 30.62, "Si": 1.94}, "how_its_cells_were_made": "The learned potential PET-MAD-S 1.6 cooled 6 melts of about 98 atoms (starting temperature 4400 to 4500 K) at 97 to 300 K/ps, with its pressure corrected to DFT's, to 45% of their starting temperature, and then to 300 K in a few ps. VASP, in r²SCAN+rVV10 without spin, then relaxed each glass's atoms and volume at 0 K. Springs kept the hot anions from pairing. So fast a quench leaves more disorder than a real glass has, and the composition may really crystallise or unmix.", "cell": "Number 3 of 6. One cell's values scatter about the glass's.", "atoms_in_the_cell": {"Al": 2, "Hf": 34, "N": 30, "O": 30, "Si": 2}, "structure": {"method": "A learned potential's quench, last relaxed in r²SCAN+rVV10 by our DFT code.", "cubic_cell_side_angstrom": 10.75, "positions_angstrom": {"Al": [[9.32, 10.71, 5.5], [0.48, 8.37, 6.25]], "Hf": [[8.93, 5.52, 5.08], [2.65, 2.99, 4.34], [5.17, 5.78, 3.87], [0.1, 3.56, 9.9], [4.7, 6.4, 0.33], [1.66, 6.27, 4.09], [3.07, 9.02, 1.62], [8.21, 8.4, 7.22], [10.32, 6.04, 7.86], [10.32, 8.95, 2.72], [6.92, 9.14, 1.29], [4.88, 8.05, 5.93], [8.29, 6.02, 10.45], [2.81, 5.88, 7.14], [2.98, 0.81, 10.08], [7.11, 3.03, 3.29], [5.86, 0.47, 8.94], [3.43, 0.61, 6.75], [2.66, 8.69, 8.5], [8.28, 1.16, 0.21], [5.11, 3.39, 6.49], [0.3, 0.27, 8.19], [6.61, 0.43, 5.96], [8.52, 3.06, 7.77], [9.9, 9.05, 10.28], [6.07, 3.3, 10.53], [2.47, 3.55, 1.37], [10.02, 4.21, 2.29], [5.84, 5.9, 8.04], [0.43, 0.96, 1.43], [1.49, 6.48, 0.48], [1.17, 3.2, 7.11], [4.55, 0.56, 3.11], [1.93, 10.06, 4.31]], "N": [[6.67, 7.26, 6.82], [10.4, 5.58, 3.72], [9.05, 2.82, 3.69], [3.65, 9.4, 3.43], [0.67, 4.7, 0.85], [1.28, 7.32, 7.6], [6.88, 2.39, 1.37], [10.4, 2.27, 8.27], [0.78, 8.24, 4.39], [7.88, 9.57, 5.31], [4.17, 7.34, 7.9], [1.6, 2.09, 0.14], [1.24, 4.7, 8.51], [6.29, 5.54, 10.06], [6.04, 7.58, 4.22], [1.32, 10.01, 2.18], [3.57, 6.6, 5.18], [3.17, 0.98, 4.58], [4.31, 4.63, 7.8], [5.42, 1.54, 7.2], [9.18, 4.63, 9.19], [10.39, 0.22, 4.05], [1.15, 9.91, 9.72], [9.58, 7.11, 6.17], [9.28, 7.5, 8.93], [7.3, 2.23, 9.35], [9.37, 10.35, 1.22], [0.87, 2.51, 2.81], [4.0, 10.35, 8.69], [1.96, 9.83, 6.61]], "O": [[3.2, 5.08, 0.22], [2.31, 7.05, 2.18], [7.09, 4.91, 4.15], [8.45, 5.02, 1.38], [6.9, 4.26, 7.05], [4.65, 3.88, 4.59], [6.14, 1.59, 4.3], [8.47, 1.37, 6.31], [4.57, 2.08, 10.07], [9.72, 4.37, 6.52], [5.22, 5.45, 1.94], [6.68, 10.57, 10.73], [2.96, 7.72, 10.44], [6.38, 10.02, 3.07], [8.29, 8.38, 2.91], [2.55, 4.68, 3.1], [10.73, 7.77, 0.98], [9.3, 10.73, 9.31], [0.64, 2.3, 5.36], [7.0, 10.08, 7.8], [8.06, 7.95, 0.28], [2.06, 1.45, 8.17], [1.71, 4.76, 5.66], [3.08, 2.71, 6.38], [10.08, 9.77, 6.81], [3.87, 0.04, 1.05], [3.74, 2.4, 2.46], [4.93, 10.05, 5.83], [5.17, 8.21, 1.07], [9.76, 2.43, 0.66]], "Si": [[7.14, 8.81, 4.01], [10.5, 1.95, 4.03]]}}, "density": {"method": "The volume that VASP's r²SCAN+rVV10 gave after the learned potential's quench.", "known_error": "It was 4% from the measured density (root mean square) in 45 oxide glasses and dense films.", "g_per_cm3": 9.46}, "thermal_conductivity": {"method": "Calculated by the harmonic theory of Allen and Feldman, in r²SCAN+rVV10 without spin, by our plane-wave PAW DFT code. That relaxed the cell's atoms again at its volume, to 0.003 eV/Å, and found its force constants by perturbation theory, at 500 eV and Γ. They were interpolated to 4×4×4 wavevectors, with the long-ranged forces of the Born charges. A mode's diffusivity sums its couplings to the others by the heat flux, and we gave that sum's delta function a Gaussian's standard deviation of 1.2 meV, which is four spacings of the lower half of the modes. The modes have Bose–Einstein statistics, and the structure is frozen at every temperature. Anharmonicity, the long free paths of sound waves, any electrons' heat and a film's interfaces are left out.", "known_error": "It usually reads low, and it failed its check on films. For about 55 bulk oxide glasses at room temperature, it gave a median 0.8 of the measured value, and 0.65 to 1.1 for eight in ten. About a quarter of those were measured as diffusivities, which we multiplied by our own heat capacities. For 19 oxide and nitride films the median was 0.8 too, but that range was 0.5 to 1.6, and it predicted the changes between one laboratory's films no better than assuming none. In–Zn and In–Ga–Zn oxides read 0.45 to 0.75, and no oxide of Hf or Zr could be checked. Other temperatures are nearly unchecked, and the cold values can be much lower still, as Si₃N₄'s was at 100 K.", "at_300_k_w_per_m_k": 0.756, "along_x_y_and_z_at_300_k_w_per_m_k": [0.739, 0.811, 0.717], "by_temperature_w_per_m_k": {"100 K": 0.374, "150 K": 0.507, "200 K": 0.614, "250 K": 0.696, "300 K": 0.756, "400 K": 0.833, "500 K": 0.877, "600 K": 0.904}}, "dielectric_response": {"method": "Perturbation theory in r²SCAN+rVV10 by our DFT code, on a shifted 2×2×2 mesh, with the ions' part from the harmonic modes at Γ. One soft mode can dominate that part in a cell.", "known_error": "These weren't themselves checked against measurements. In 356 oxide cells both constants were a median 2% above those of a method in VASP, whose static constant erred by about 25% against measured oxides. That one was 1.6 to 1.8 times too high for five of nine films with much La or Zr, and only 0.4 to 0.6 of the four highest measured constants, those of Nb₂O₅, SrTa₂O₆, LaLuO₃ and a bismuth borate.", "electronic_dielectric_constant": 5.77, "static_dielectric_constant": 24.0, "mean_born_charges_e": {"Al": 2.93, "Hf": 4.89, "N": -3.27, "O": -2.7, "Si": 3.49}}, "notes_on_the_results": {"remarks": ["1 of the 6 melts showed Bragg peaks at first, and ended amorphous only when cooled again, faster."]}, "run_times": ["r²SCAN+rVV10 relaxation, perturbation theory with a field and Allen–Feldman sums in our DFT code (98 atoms): 901 s on 16 vCPUs (AMD EPYC)."]}